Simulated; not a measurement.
{"formula": "Ca2P2S6", "space_group": "C2/m", "property": "spin–orbit splittings at the band edges", "method": {"name": "r²SCAN with spin–orbit coupling", "program": "dft", "known_error": "In our tests on 11 semiconductors with no atom heavier than tellurium, r²SCAN's split-off energies were typically 5% under the measured ones (in Carrier and Wei, arXiv:cond-mat/0403409), while its gaps are usually too narrow, and its spin splittings have had only one test against measurement (Sakano et al., arXiv:1205.3005)."}, "notes": ["The bands, and so the gap, were made self-consistent with spin–orbit coupling, with no atom moved.", "The crystal has an inversion, which with time reversal keeps every level twofold, so no band's spins are split.", "Coordinates of k are in the reciprocal axes of the conventional cell.", "The remaining notes are on the crystal's structure and ground state.", "The gap in r²SCAN+rVV10 is typically 20 to 30% too narrow, by our tests."], "caution": "The crystal's structure or ground state is in some doubt; see the notes after the results.", "values": {"r²SCAN_gap_without_the_coupling_eV": 2.93, "r²SCAN_gap_with_the_coupling_eV": 2.93, "valence_top_at": "near k = (0.33, 1, −0.08)", "conduction_bottom_at": "near k = (0.66, 0, −0.4)", "valence_spin_splitting_meV": 0, "valence_spin_splitting_coefficient_α_eV_Å": 0, "conduction_spin_splitting_meV": 0, "conduction_spin_splitting_coefficient_α_eV_Å": 0}, "structure": {"cell": {"a": 6.519, "b": 11.297, "c": 6.905, "beta": 107.71}, "sites": [["Ca", "4g", 0, 0.1672, 0], ["P", "4i", 0.4458, 0, 0.8314], ["S", "4i", 0.2813, 0, 0.2529], ["S", "8j", 0.2317, 0.3505, 0.2567]], "relaxed_in": "r²SCAN+rVV10", "starting_structure": "a calculated one from the Open Quantum Materials Database"}, "ground_state": {"method": "r²SCAN+rVV10", "program": "dft", "energy_above_hull_meV_per_atom": 78, "magnetic_order": "none"}, "notes_on_the_results": {"notes": ["Without the coupling, neither edge is a threefold level that lies clear of the other bands, so no split-off energy is given.", "The remaining notes are on the crystal's structure and ground state.", "The crystal lies 78 meV per atom above another structure of this formula, one from the Materials Project in space group P2_1/c."]}, "run_times": {"this_property": ["r²SCAN single point, 2 runs (10 atoms): 8 s (36 k-points) and 17 s (180 k-points) on 4 vCPUs (AMD EPYC).", "r²SCAN single point with band energies, 2 runs (10 atoms, 36 k-points): 18 s (bands at 57 k-points) and 20 s (bands at 77 k-points) on 4 vCPUs (AMD EPYC).", "r²SCAN+SOC single point with band energies (10 atoms, 36 k-points, with a search for the band edges over many further k-points): 11 s on 16 vCPUs (AMD EPYC).", "Together these used 7.1 vCPU-minutes."]}}